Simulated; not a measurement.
{"formula": "YCuSe2", "space_group": "C2/m", "property": "point defect", "of": {"defect": "Cu vacancy"}, "method": {"name": "HSE06 supercell at one k-point, with the atoms held where r²SCAN left them after a search in PBEsol, and corrected for its size", "program": "VASP 6.6.1, with our DFT code for the band gap and the permittivities, and pydefect 0.10.1 for the correction"}, "notes": ["Charges from +1 to −1 were calculated, in a supercell of 48 atoms whose images lie 9.6 Å apart. There, at one mean-value k-point, away from Γ, VASP relaxed five defect structures with PBEsol, and then, with r²SCAN, the best at each charge that the defect held. A relaxation stops, often at its first step in the second functional, once it is predicted to gain under 4 meV more in the first or 8 meV in the second, and that gain is counted. One that runs out of steps may have up to 50 meV left. The size correction (after Kumagai and Oba) uses a static permittivity of 11.2 to 15.9 by axis.", "A shallow level's depth isn't the hybrid's own, since the model takes its mass and permittivity from the study in r²SCAN.", "The remaining notes are on the crystal's structure and ground state.", "r²SCAN puts Cu's and Ag's filled d levels too high, so such a compound's gap is typically 0.6 to 1.1 eV too narrow, and can close."], "caution": "Some of these results are doubtful; see the notes after them.", "values": {"host_band_gap_eV": 1.97, "stable_charges": [0, -1], "transition_levels": [{"charges": "0/-1", "above_valence_band_eV": 0.04, "below_conduction_band_eV": 1.93, "kind": "shallow acceptor"}]}, "structure": {"cell": {"a": 14.556, "b": 4.07, "c": 7.088, "beta": 117.98}, "sites": [["Y", "4i", 0.2496, 0, 0.255], ["Cu", "4i", 0.0642, 0, 0.4056], ["Se", "4i", 0.1267, 0, 0.7954], ["Se", "4i", 0.3805, 0, 0.7058]], "relaxed_in": "r²SCAN", "starting_structure": "a guess, made by putting other elements into another crystal's structure, and relaxing or resizing it with learned potentials"}, "ground_state": {"method": "r²SCAN", "program": "our DFT code", "energy_above_hull_meV_per_atom": 3, "magnetic_order": "none"}, "notes_on_the_results": {"notes": ["VASP then ran HSE06 on two of the defect's structures and on the perfect cell, with the atoms held. Those are the states that were stable in r²SCAN or might become so, and the hybrid hasn't tested any other charge. The valence-band top is the perfect cell's highest level, moved by r²SCAN's step from its k-point to the true top, and the gap of 2.0 eV is HSE06's by our DFT code.", "As the Fermi level rises through the gap, the defect's charge goes from 0 to −1. (0/−1) is shallow: no deeper state of its hole was found, and a hydrogen-like model with a calculated band mass of 0.57 free-electron masses binds it by roughly 0.039 eV. No positive state was found to be stable in the gap.", "Counting from the valence-band top, the study from r²SCAN's energies, in the same gap, has (0/−1) shallow, about 0.039 eV from the valence-band top by a hydrogen-like model.", "At a charge of −1, its 4 nearest Se (at first 2.46 Å away) move by under 0.05 Å on average, and its nearest Cu (at first 2.76 Å away) moves by under 0.05 Å on average.", "In HSE06 some of the charge is in a band at a charge of 0, so that state is left out.", "These further numbers aren't settled. A state at a charge of 0 isn't counted, since some of the charge is in a band. If it is counted, then by HSE06's own states, at 0 and −1, (0/−1) lies 0.06 eV above the valence-band top. The energy of so spread a hole depends on the cell. At its one k-point, the perfect crystal's highest filled level lies 0.22 eV below the valence-band top, and the hole gains up to 0.12 eV by exchange with itself."], "on_the_method": {"known_error": "This sort of defect wasn't checked systematically, but donors' levels deeper than 0.1 eV were 0.3 eV from measured ones on average, and anion vacancies' 0.5 eV."}}, "run_times": {"this_property": ["Our DFT code, r²SCAN single point (8 atoms, 48 k-points): 8 s on 4 vCPUs (Intel Xeon).", "Our DFT code, HSE06 single point with band energies (8 atoms, 108 k-points, bands at 2 k-points): 66 s on 16 vCPUs (AMD EPYC).", "Our DFT code, r²SCAN single point with band energies (8 atoms, 108 k-points, bands at 4 k-points): 11 s on 4 vCPUs (Intel Xeon).", "Our DFT code, r²SCAN DFPT Γ-point phonons, permittivity and Born charges with their ground state (8 atoms, 135 k-points, further k-points of its own for the field's response): 59 s on 16 vCPUs (AMD EPYC).", "pydefect, finite-size charge corrections, 5 runs: 2 s each on 4 vCPUs, summing to 10 s.", "Its runs, timed or not, include those on the perfect crystal, and the semilocal search for the defect's structures."]}}